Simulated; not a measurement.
{"formula": "NaYP4O12", "space_group": "P2_1/c", "property": "refractive index and optical absorption", "method": {"name": "r²SCAN by independent particles, moved to HSE06's gap, without excitons, local fields, phonons or spin–orbit coupling", "program": "dft", "known_error": "In our tests on 54 crystals with direct gaps over 1.2 eV, it missed the refractive index measured below the gap by 3% on average, while Abbe numbers were about a quarter too high, and absorption near the edge was often only half the measured."}, "notes": ["The onsets share the error of HSE06's gap. In our tests on 19 crystals other than halides to which it gave over 6 eV, HSE06 missed the measured gap, mostly an edge of absorption, by 0.65 eV on average, and was usually too narrow.", "The remaining notes are on the crystal's structure and ground state.", "The gap in r²SCAN is typically 20 to 30% too narrow, by our tests."], "values": {"refractive_index_at_long_wavelengths": 1.6, "electronic_permittivity": 2.55, "refractive_index_at_589_nm": 1.61, "refractive_index_at_589_nm_by_polarisation": {"along b": 1.6, "along a": 1.6, "perpendicular to the ab plane": 1.63}, "birefringence_at_long_wavelengths": 0.03, "birefringence_at_589_nm": 0.031, "abbe_number": 79, "onset_of_direct_absorption_at_1_per_μm_eV": 8.23, "onset_above_band_gap_eV": 0.51, "onset_of_direct_absorption_at_10_per_μm_eV": 8.54, "direct_absorption_at_589_nm_per_μm": 0, "efficiency_of_an_ideal_solar_cell_0.5_μm_thick_by_direct_absorption_percent": 0.0}, "structure": {"cell": {"a": 7.164, "b": 13.016, "c": 12.008, "beta": 125.96}, "sites": [["Na", "4e", 0.0617, 0.2226, 0.0621], ["Y", "4e", 0.4633, 0.2188, 0.9765], ["P", "4e", 0.0054, 0.6029, 0.2563], ["P", "4e", 0.1126, 0.6153, 0.7366], ["P", "4e", 0.3445, 0.6289, 0.1968], ["P", "4e", 0.4323, 0.0912, 0.7011], ["O", "4e", 0.0741, 0.5127, 0.7913], ["O", "4e", 0.0941, 0.6272, 0.1648], ["O", "4e", 0.0995, 0.1488, 0.8974], ["O", "4e", 0.1927, 0.6102, 0.4069], ["O", "4e", 0.2049, 0.167, 0.2965], ["O", "4e", 0.2213, 0.6891, 0.8528], ["O", "4e", 0.2926, 0.5808, 0.706], ["O", "4e", 0.3308, 0.7122, 0.1071], ["O", "4e", 0.346, 0.1631, 0.5839], ["O", "4e", 0.3524, 0.5216, 0.1353], ["O", "4e", 0.3647, 0.111, 0.7952], ["O", "4e", 0.4758, 0.1328, 0.1521]], "relaxed_in": "r²SCAN", "starting_structure": "a calculated one from the Materials Project"}, "ground_state": {"method": "r²SCAN", "program": "dft", "energy_above_hull_meV_per_atom": 0, "magnetic_order": "none"}, "notes_on_the_results": {"notes": ["Every transition is moved up by 1.18 eV, which makes the least direct gap 7.72 eV, as in HSE06. That is also its band gap.", "The transition across r²SCAN's least direct gap, at Γ, is forbidden or nearly so: its Kane energy 2|p|²/m is under 0.01 eV. The first transition at that point whose mean Kane energy is 1 eV or more lies 0.86 eV higher.", "Direct absorption that is under 1 per μm, but can still matter in a thick piece, begins at the least direct gap of 7.72 eV.", "Some polarisation reaches 1 per μm at 8.12 eV, and at 8.30 eV all of them do, a spread of 0.18 eV. The first polarisation lies at 48° from a and the last along b, 90° apart.", "Up to 15 eV, the mean ε₂, smoothed by 0.1 eV, has a peak of 3.3 at 12.0 eV."]}, "run_times": {"this_property": ["HSE06 single point with band energies (72 atoms, 8 k-points, bands at 5 k-points): 85 s on 32 vCPUs (Intel Xeon).", "r²SCAN single point with independent-particle optics (72 atoms, 24 k-points, 471 bands, k·p interpolation between the k-points): 2.8 min on 16 vCPUs (Intel Xeon).", "r²SCAN single point with independent-particle optics (72 atoms, 24 k-points, 1 k-point for the optics, 171 empty bands): 39 s on 16 vCPUs (AMD EPYC).", "Together these used 1.7 vCPU-hours."]}}